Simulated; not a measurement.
{"formula": "RbMg4Bi2As", "space_group": "P4/mmm", "property": "spin–orbit splittings at the band edges", "method": {"name": "r²SCAN with spin–orbit coupling", "program": "dft", "known_error": "In our tests on 11 semiconductors with no atom heavier than tellurium, r²SCAN's split-off energies were typically 5% under the measured ones (in Carrier and Wei, arXiv:cond-mat/0403409), while its gaps are usually too narrow, and its spin splittings have had only one test against measurement (Sakano et al., arXiv:1205.3005)."}, "notes": ["The bands, and so the gap, were made self-consistent with spin–orbit coupling, with no atom moved.", "The crystal has an inversion, which with time reversal keeps every level twofold, so no band's spins are split.", "The remaining notes are on the crystal's structure and ground state.", "The ground state's two gaps alone don't show whether spin–orbit coupling has inverted the bands.", "Without spin–orbit coupling, the gap in r²SCAN+rVV10 of a compound of Pb, Bi or Po can be far wider than the real one, as it is in PbTe and Bi₂Te₃.", "With spin–orbit coupling a gap in r²SCAN+rVV10 is usually too narrow, unless the bands are inverted, so it needn't be nearer the real one than the gap without."], "caution": "Some of these results are doubtful; see the notes after them.", "values": {"r²SCAN_gap_without_the_coupling_eV": 0.85, "r²SCAN_gap_with_the_coupling_eV": 0.52, "valence_top_at": "Z", "conduction_bottom_at": "Γ", "valence_spin_splitting_meV": 0, "valence_spin_splitting_coefficient_α_eV_Å": 0, "conduction_spin_splitting_meV": 0, "conduction_spin_splitting_coefficient_α_eV_Å": 0}, "structure": {"cell": {"a": 4.636, "c": 10.965}, "sites": [["Rb", "1a", 0, 0, 0], ["Mg", "4i", 0, 0.5, 0.3476], ["Bi", "2h", 0.5, 0.5, 0.1953], ["As", "1b", 0, 0, 0.5]], "relaxed_in": "r²SCAN+rVV10", "starting_structure": "a calculated one from the Open Quantum Materials Database"}, "ground_state": {"method": "r²SCAN+rVV10", "program": "dft", "energy_above_hull_meV_per_atom": 19, "magnetic_order": "none"}, "notes_on_the_results": {"notes": ["In so narrow a gap the coupling may have inverted the bands, which this calculation doesn't check.", "Without the coupling, neither edge is a threefold level that lies clear of the other bands, so no split-off energy is given."]}, "run_times": {"this_property": ["r²SCAN single point, 2 runs (8 atoms): 4 s (75 k-points) and 7 s (192 k-points) on 4 vCPUs (AMD EPYC).", "r²SCAN single point with band energies, 2 runs (8 atoms, 100 k-points): 8 s (bands at 14 k-points) and 12 s (bands at 78 k-points) on 4 vCPUs (AMD EPYC).", "r²SCAN+SOC single point with band energies (8 atoms, 64 k-points, with a search for the band edges over many further k-points): 4 s on 16 vCPUs (AMD EPYC).", "Together these used 3.1 vCPU-minutes."]}}